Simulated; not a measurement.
{"series": "Loss of a proton from M(III) with 2 × 1,2,4-triazole, at a net charge of +3", "what_changes": "the element M", "about": "These values are gathered from the members' own records, and the series may have further members that aren't given here. A pair of members is compared in the methods that have both. The methods disagree on it if two put it in opposite orders, each by more than any stated margin, and it's otherwise too close to tell if one is within that margin. Signs are counted likewise. A percentage is null where the mean size is within the margin. Agreement between methods doesn't show that they're right.", "quantities": [{"quantity": "pKa, with 12 outer waters", "methods_and_checks": ["Single points in def2-TZVPD and SMD water, with any CCSD(T) in a local approximation (DLPNO) and near its basis limit, on B3LYP-D4's structures and vibrations of the lowest forms that a learned potential proposed, at 25 °C. Any CCSD(T) has ωB97M-V's outer waters. All methods share their arrangements, which scatter by about 6 kJ/mol a solute, so small differences between members may be chance. Against 183 pKa values of complexes and oxoacids that were measured, or follow from measured constants, ωB97M-V's values with 12 outer waters were 1.6 powers of ten off on average (26% of their mean size), with a mean error of −0.3. The other methods' average misses were: PBE0-D3(BJ) 2.2, r²SCAN-D4 2.6, CCSD(T) 2.1 (on 81). Between like-charged cases that differ only in the ion or the ligand, the 1548 changes were off by 55% of their measured mean size, and 90% of the 1221 of a power of ten or more had the right sign. Within one oxidation state, the 563 changes were off by 80% of their measured mean size, and 85% of the 362 of a power of ten or more had the right sign. The check of ωB97M-V, whose marks were 2 powers of ten, 50% and 85%, was missed. "], "members": [{"member": "Fe", "note": "[Fe(C₂H₃N₃)₂(H₂O)₄]³⁺ ⇌ [Fe(C₂H₃N₃)₂(OH)(H₂O)₃]²⁺ + H⁺.", "ωB97M-V": -1.5, "PBE0-D3(BJ)": -1.4, "r²SCAN-D4": -2.6}, {"member": "Ga", "note": "[Ga(C₂H₃N₃)₂(H₂O)₄]³⁺ ⇌ [Ga(C₂H₃N₃)₂(OH)(H₂O)₃]²⁺ + H⁺. Its record lists a doubt.", "ωB97M-V": 0.0, "PBE0-D3(BJ)": -0.2, "r²SCAN-D4": -1.2}, {"member": "Ru", "note": "[Ru(C₂H₃N₃)₂(H₂O)₄]³⁺ ⇌ [Ru(C₂H₃N₃)₂(OH)(H₂O)₃]²⁺ + H⁺.", "ωB97M-V": 0.2, "PBE0-D3(BJ)": -0.5, "r²SCAN-D4": -2.9}, {"member": "In", "note": "[In(C₂H₃N₃)₂(H₂O)₄]³⁺ ⇌ [In(C₂H₃N₃)₂(OH)(H₂O)₃]²⁺ + H⁺.", "ωB97M-V": 3.8, "PBE0-D3(BJ)": 3.4, "r²SCAN-D4": 2.4}], "agreement": {"margin": 0.5, "all methods": {"on_each_member's_sign": {"agree": 2, "disagree": 0, "too_close_to_tell": 2}, "on_each_pair's_order": {"agree": 4, "disagree": 0, "too_close_to_tell": 2}}, "PBE0-D3(BJ) against ωB97M-V": {"on_each_member's_sign": {"agree": 2, "disagree": 0, "too_close_to_tell": 2}, "on_each_pair's_order": {"agree": 5, "disagree": 0, "too_close_to_tell": 1}, "mean_difference": -0.3, "mean_absolute_difference_as_percent_of_the_mean_size": 25.5, "mean_absolute_difference_in_changes_between_members_as_percent_of_their_mean_size": 16.1}, "r²SCAN-D4 against ωB97M-V": {"on_each_member's_sign": {"agree": 2, "disagree": 0, "too_close_to_tell": 2}, "on_each_pair's_order": {"agree": 4, "disagree": 0, "too_close_to_tell": 2}, "mean_difference": -1.7, "mean_absolute_difference_as_percent_of_the_mean_size": 123.6, "mean_absolute_difference_in_changes_between_members_as_percent_of_their_mean_size": 38.5}}}, {"quantity": "pKa, with no outer waters", "methods_and_checks": ["Single points in def2-TZVPD and SMD water, with any CCSD(T) in a local approximation (DLPNO) and near its basis limit, on B3LYP-D4's structures and vibrations of the lowest forms that a learned potential proposed, at 25 °C. Each species' form was chosen by ωB97M-V, allowing for outer waters, and so needn't be its lowest without them, or in another method. Against 184 pKa values of complexes and oxoacids that were measured, or follow from measured constants, ωB97M-V's values with no outer waters were 3.7 powers of ten off on average (61% of their mean size), with a mean error of −1.6. The other methods' average misses were: PBE0-D3(BJ) 3.7, r²SCAN-D4 3.6, LC-ωPBE-D3(BJ) 3.8, CCSD(T) 4.3 (on 98). Between like-charged cases that differ only in the ion or the ligand, the 1583 changes were off by 91% of their measured mean size, and 87% of the 1256 of a power of ten or more had the right sign. Within one oxidation state, the 564 changes were off by 118% of their measured mean size, and 85% of the 363 of a power of ten or more had the right sign. The check of ωB97M-V, whose marks were 2 powers of ten, 50% and 85%, was missed. "], "members": [{"member": "Fe", "note": "[Fe(C₂H₃N₃)₂(H₂O)₄]³⁺ ⇌ [Fe(C₂H₃N₃)₂(OH)(H₂O)₃]²⁺ + H⁺.", "ωB97M-V": -8.7, "PBE0-D3(BJ)": -5.7, "r²SCAN-D4": -7.9, "LC-ωPBE-D3(BJ)": -6.1}, {"member": "Ga", "note": "[Ga(C₂H₃N₃)₂(H₂O)₄]³⁺ ⇌ [Ga(C₂H₃N₃)₂(OH)(H₂O)₃]²⁺ + H⁺. Its record lists a doubt.", "ωB97M-V": -3.2, "PBE0-D3(BJ)": -0.4, "r²SCAN-D4": -1.9, "LC-ωPBE-D3(BJ)": -0.1}, {"member": "Ru", "note": "[Ru(C₂H₃N₃)₂(H₂O)₄]³⁺ ⇌ [Ru(C₂H₃N₃)₂(OH)(H₂O)₃]²⁺ + H⁺.", "ωB97M-V": -5.1, "PBE0-D3(BJ)": -3.2, "r²SCAN-D4": -5.7, "LC-ωPBE-D3(BJ)": -2.2}, {"member": "In", "note": "[In(C₂H₃N₃)₂(H₂O)₄]³⁺ ⇌ [In(C₂H₃N₃)₂(OH)(H₂O)₃]²⁺ + H⁺.", "ωB97M-V": -1.0, "PBE0-D3(BJ)": 1.6, "r²SCAN-D4": 0.1, "LC-ωPBE-D3(BJ)": 2.0}], "agreement": {"margin": 0.5, "all methods": {"on_each_member's_sign": {"agree": 2, "disagree": 1, "too_close_to_tell": 1}, "on_each_pair's_order": {"agree": 6, "disagree": 0}}, "PBE0-D3(BJ) against ωB97M-V": {"on_each_member's_sign": {"agree": 2, "disagree": 1, "too_close_to_tell": 1}, "on_each_pair's_order": {"agree": 6, "disagree": 0}, "mean_difference": 2.57, "mean_absolute_difference_as_percent_of_the_mean_size": 57.2, "mean_absolute_difference_in_changes_between_members_as_percent_of_their_mean_size": 14.0}, "r²SCAN-D4 against ωB97M-V": {"on_each_member's_sign": {"agree": 3, "disagree": 0, "too_close_to_tell": 1}, "on_each_pair's_order": {"agree": 6, "disagree": 0}, "mean_difference": 0.65, "mean_absolute_difference_as_percent_of_the_mean_size": 21.1, "mean_absolute_difference_in_changes_between_members_as_percent_of_their_mean_size": 24.0}, "LC-ωPBE-D3(BJ) against ωB97M-V": {"on_each_member's_sign": {"agree": 2, "disagree": 1, "too_close_to_tell": 1}, "on_each_pair's_order": {"agree": 6, "disagree": 0}, "mean_difference": 2.9, "mean_absolute_difference_as_percent_of_the_mean_size": 64.4, "mean_absolute_difference_in_changes_between_members_as_percent_of_their_mean_size": 6.4}}}]}